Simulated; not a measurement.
{"formula": "Fe4Al2C", "space_group": "I4_1/amd", "property": "plasma frequency and Fermi velocity", "method": {"name": "r²SCAN", "program": "The DFT code and BoltzTraP2 26.3.1", "known_error": "In our tests on 28 metals, its plasma frequencies missed the measured ones by 13% in the median and were mostly too high, most of all in the magnets Fe and FeSn, at 1.7 and 2.6 times the measured."}, "notes": ["BoltzTraP2 interpolated the bands from 554 irreducible k-points. The sums over the Fermi surface are at 300 K, without spin–orbit coupling. The plasma frequency is Drude's, unscreened. All electrons are taken to have one mean free path λ, which isn't calculated. Correlations that make electrons heavier are left out.", "These are the figures of the magnetic order that is given, and can change much with that order.", "The remaining notes are on the crystal's structure and ground state.", "r²SCAN puts the magnetic metals Cr, Fe and Co too low in energy beside many of their compounds, so one that has been made can seem unstable, most of all where that element is among its competing phases.", "r²SCAN can give a metal moments that are too large, or that the real one lacks, and can choose the wrong order."], "caution": "The crystal's structure or ground state is in some doubt; see the notes after the results.", "structure": {"origin_choice": 2, "cell": {"a": 3.831, "c": 21.593}, "sites": [["Fe", "8e", 0, 0.25, 0.1238], ["Fe", "8e", 0, 0.25, 0.7852], ["Al", "8e", 0, 0.25, 0.2947], ["C", "4a", 0, 0.75, 0.125]], "relaxed_in": "r²SCAN", "starting_structure": "a calculated one, made by putting other elements into a structure from the Materials Project or the Crystallography Open Database and relaxing it with the learned potential PET-OMat"}, "values": {"plasma_frequency_eV": 2.03, "rms_fermi_velocity_1e5_m_per_s": 2.56, "resistivity_times_mean_free_path_1e-16_ohm_m2": 33.8, "lowest_plasma_frequency_eV": 0.96, "highest_plasma_frequency_eV": 2.39, "resistivity_times_mean_free_path_along_best_axis_1e-16_ohm_m2": 25.0, "resistivity_times_mean_free_path_along_worst_axis_1e-16_ohm_m2": 113, "spin_polarisation_of_current_percent": 66}, "ground_state": {"method": "r²SCAN", "program": "dft", "energy_above_hull_meV_per_atom": 123, "magnetic_order": "ferrimagnetic", "kind_of_order_is_decided_in_this_method": false}, "notes_on_the_results": {"notes": ["The plasma frequency is 2.39 eV in the ab plane and 0.96 along c, with a root mean square of 2.03.", "The resistivity times λ is 25.0 × 10⁻¹⁶ Ω m² in the ab plane and 113 along c, with a harmonic mean of 33.8.", "The mean plasma frequency is 1.85 eV for the majority spin and 0.84 eV for the minority spin, which add in squares. In these sums the two spins have 0.17 and 0.10 states per eV and atom, with root-mean-square velocities of 2.93 and 1.75 × 10⁵ m/s. With one relaxation time, the current's spin polarisation is 66%, in favour of the majority spin.", "The remaining notes are on the crystal's structure and ground state.", "The magnetic order is undecided, since the lowest states are too close to rank with confidence.", "In its magnetic order, a distortion strains the crystal by up to 0.5% and shifts atoms by up to 0.04 Å, which is averaged out in the structure that is given."]}, "run_times": {"this_property": ["r²SCAN single point with band energies, 6 runs (14 atoms, 640 k-points, spin-polarised): from 37 s (bands at 103 k-points) to 64 s (bands at 320 k-points) on 16 vCPUs (AMD EPYC), summing to 5.3 min.", "BoltzTraP2, band interpolation and Boltzmann transport, 3 runs (14 atoms, 14 bands): from 5 s (103 irreducible k-points) to 8 s (554 irreducible k-points) on 4 vCPUs (AMD EPYC), summing to 18 s.", "Together these used 87 vCPU-minutes."]}}